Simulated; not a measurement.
{"formula": "CuUSn2S5", "space_group": "Cmc2_1", "property": "orbital make-up of the electronic states", "method": {"name": "r²SCAN+rVV10, with Löwdin's projections of the states", "program": "our DFT code", "known_error": "In our tests on 61 crystals, our DFT code and VASP agreed within 0.05 eV on a centre and 1 point on a share nine times in ten, but another choice of orbitals often changes a share by 10 to 60% of itself, and typically moves a centre by 0.1 eV, or by 0.3 for an early metal's d and 0.7 for a metal's p."}, "notes": ["Our DFT code projects the states on free atoms' orbitals, made orthogonal by Löwdin's method, and our own script averages over energy, so counts and shares are approximate.", "A shell's centre is the mean energy of the middle 80% of its filled states, over all its element's atoms, and its marks are the means around their 10% and 90% points. Its count includes its share of the bonds, so a formally empty shell has one too.", "Energies are from the valence-band top, and states are counted down to −12 eV, or −17 for U 6d, Sn 5s, Sn 5p and S 3p. A shell may have gaps between its marks, so its centre is a mean and needn't be a level. Weight in a distant band can pull a mark far out, and the centre too.", "In reality the 5f states of U are much changed by spin–orbit coupling and by correlation, which are left out, so their figures are only a rough guide.", "The shares of the highest filled and the lowest empty state are means over any states that are degenerate with them. Those within 0.3 eV can differ, since a flatter band nearby can outweigh that state.", "The rest of the states lies in shells that aren't named, such as most elements' outer s, or in no orbital, as between the atoms. Most metals' empty p shells aren't projected on, so their neighbours' counts and shares take in part of that weight.", "The d shell of U is wide enough to take in part of the neighbours' states, so its weight in the filled states can be too high.", "These states are calculated without spin–orbit coupling, which would split Sn 5p.", "The remaining notes are on the crystal's structure and ground state.", "A partly filled 5f shell has several states in r²SCAN, and a calculation can end in one that is up to 0.1 eV per atom above the lowest, with another gap and another ranking of the magnetic orders.", "The ground state's moments on uranium are the spins alone, without the orbital moments that spin–orbit coupling brings. The real moments on uranium, and their order, may be quite different, or they may vanish.", "r²SCAN puts the filled 5f levels of uranium too high and the empty ones too low, so the real gap may be much wider than r²SCAN's.", "r²SCAN+rVV10 can choose the wrong magnetic order, or give one to a crystal that really has none."], "caution": "The crystal's structure or ground state is in some doubt; see the notes after the results.", "structure": {"cell": {"a": 3.956, "b": 17.716, "c": 12.004}, "sites": [["Cu", "4a", 0, 0.071, 0], ["U", "4a", 0, 0.295, 0.4261], ["Sn", "4a", 0, 0.3784, 0.797], ["Sn", "4a", 0, 0.4138, 0.169], ["S", "4a", 0, 0.0088, 0.1667], ["S", "4a", 0, 0.1456, 0.4429], ["S", "4a", 0, 0.1934, 0.0671], ["S", "4a", 0, 0.2241, 0.781], ["S", "4a", 0, 0.4417, 0.4005]], "relaxed_in": "r²SCAN+rVV10", "starting_structure": "a calculated one from the Alexandria database"}, "values": {"filled_shells": {"Cu 3d": {"electrons_per_atom": 9.6, "centre_eV": -2.34, "lower_mark_eV": -4.0, "upper_mark_eV": -1.0}, "U 6d": {"electrons_per_atom": 2.7, "centre_eV": null, "lower_mark_eV": null, "upper_mark_eV": -2.0}, "U 5f": {"electrons_per_atom": 2.8, "centre_eV": -1.67, "lower_mark_eV": -3.5, "upper_mark_eV": -0.8}, "Sn 5s": {"electrons_per_atom": 1.8, "centre_eV": -5.74, "lower_mark_eV": -9.4, "upper_mark_eV": -1.1}, "Sn 5p": {"electrons_per_atom": 1.6, "centre_eV": null, "lower_mark_eV": null, "upper_mark_eV": -1.2}, "S 3p": {"electrons_per_atom": 4.5, "centre_eV": -3.42, "lower_mark_eV": -5.6, "upper_mark_eV": -1.4}}, "shares_within_0.3_eV_of_the_valence_band_top_percent": {"S 3p": 47, "Sn 5s": 19, "Cu 3d": 11, "Sn 5p": 9, "U 5f": 9, "U 6d": 3, "the rest": 3}, "shares_within_0.3_eV_of_the_conduction_band_bottom_percent": {"U 5f": 81, "S 3p": 9, "U 6d": 4, "Cu 3d": 1, "Sn 5p": 1, "Sn 5s": 1, "the rest": 3}, "shares_of_the_highest_filled_state_percent": {"S 3p": 47, "Sn 5s": 24, "U 5f": 8, "Sn 5p": 7, "Cu 3d": 7, "U 6d": 5, "the rest": 2}, "shares_of_the_lowest_empty_state_percent": {"U 5f": 75, "U 6d": 11, "S 3p": 7, "Cu 3d": 2, "Sn 5p": 1, "the rest": 3}}, "ground_state": {"method": "r²SCAN+rVV10", "program": "our DFT code", "energy_above_hull_meV_per_atom": 64, "magnetic_order": "antiferromagnetic"}, "notes_on_the_results": {"notes": ["Part of U 6d lies far down, among the s bands, which pull its lower mark down to −13.4 eV, and can pull its centre too, which comes out at −5.67 eV, so neither is given as a value.", "Part of Sn 5p lies far down, among the s bands, which pull its lower mark down to −12.9 eV, and can pull its centre too, which comes out at −4.50 eV, so neither is given as a value.", "The remaining notes are on the crystal's structure and ground state.", "The crystal's relaxation moved far from the starting structure."]}, "run_times": {"this_property": ["Our DFT code, r²SCAN+rVV10 single point with density of states (36 atoms, 60 k-points, 245-point k-mesh for the density of states, spin-polarised): 25 min on 16 vCPUs (Intel Xeon)."]}}